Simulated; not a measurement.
{"formula": "V2SiO5", "space_group": "Fddd", "property": "altermagnetism and spin splitting", "method": {"name": "r²SCAN+U (U = 1 eV on V)", "program": "dft", "known_error": "Its classing of a given order agreed with a second analysis for all 137 antiferromagnets in our tests, and r²SCAN overstated the largest splitting by 40% in the one metal that we set against photoemission (Yang et al., arXiv:2405.12575)."}, "notes": ["In the calculated order, spins are opposed in all of the V–V pairs at 2.69 Å and in none at 3.63 Å. The real crystal's pattern can be another.", "A mean splitting is over a k-mesh with points where symmetry allows no splitting, which in our tests made it typically 5% too low, and can hide most of a small one.", "The search can miss an order that alternates from cell to cell, which would be no altermagnet. In our tests on 166 altermagnets that such a search had put below all other sorts of order, a missed one cut that lead by over 25% in a quarter of them, and lay below the altermagnet in two.", "The remaining notes are on the crystal's structure and ground state.", "In our tests on oxides, the gap in r²SCAN with a U missed measured ones by 0.5 eV on average, and was about as often too wide as too narrow.", "r²SCAN+U can choose the wrong magnetic order, or give one to a crystal that really has none.", "With a U, an order of the d orbitals can distort a crystal far more than it really does."], "structure": {"origin_choice": 2, "cell": {"a": 7.503, "b": 7.689, "c": 12.448}, "sites": [["V", "16c", 0, 0, 0], ["Si", "8b", 0.125, 0.125, 0.625], ["O", "8a", 0.125, 0.125, 0.125], ["O", "32h", 0.003, 0.0004, 0.3042]], "relaxed_in": "r²SCAN+U (U = 1 eV on V)", "starting_structure": "a calculated one from the Alexandria database"}, "values": {"is_altermagnet": true, "largest_spin_moment_within_a_sphere_μB": 1.48, "wave_type": "d", "mean_splitting_in_the_top_1_eV_of_filled_states_eV": 0.044, "mean_splitting_in_the_bottom_1_eV_of_empty_states_eV": 0.021, "largest_splitting_in_those_filled_states_eV": 0.161, "is_clearly_below_other_sorts_of_order": true, "best_other_order_less_best_altermagnet_meV_per_magnetic_atom": 0.6}, "ground_state": {"method": "r²SCAN+U", "program": "dft", "energy_above_hull_meV_per_atom": 0, "magnetic_order": "antiferromagnetic"}, "notes_on_the_results": {"notes": ["It is an altermagnet, of d-wave type. No translation or inversion takes one spin's atoms to the other's, but a twofold rotation does. So the two spins' bands are split, with a sign that changes across two surfaces through Γ. Of the orders that were searched, the best that isn't an altermagnet lies 0.6 meV per V higher. That compares the best order of each sort on the structure and k-points of the search's rougher runs, and so leaves out what each gains by relaxing.", "The splittings leave out spin–orbit coupling, and are between each band and the same band of the other spin at its k-point. The largest splitting found in the top 1 eV of the filled states is 0.16 eV, between −0.50 and −0.34 eV from the valence top, at a point near k = (0.83, 0, 0.25). Bands are paired in order of energy, which understates a splitting where they cross. Here k is in the reciprocal axes of the conventional cell.", "Its class and wave type belong to the distorted crystal, and can be others in space group I4_1/amd, with which the relaxation began.", "The remaining notes are on the crystal's structure and ground state.", "The crystal's relaxation began in space group I4_1/amd with 16 atoms in the primitive cell, and didn't keep that symmetry."]}}